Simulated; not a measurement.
{"formula": "LaMnO4", "space_group": "I4_1/amd", "property": "phonon spectrum", "method": {"name": "harmonic phonons by finite displacements in r²SCAN+U", "program": "The DFT code for the forces and phonopy 4.13 for the interpolation, with our own scripts for the force constants and sums", "known_error": "In our tests of r²SCAN on magnetic insulators, mostly with a U, the highest optical frequency at Γ, without any longitudinal shift, was typically 1% from the measured one and at worst 35% (17 crystals), and the entropy, which lacks the spins' part, up to 22% too low (4)."}, "notes": ["The force constants are from frozen waves at 4 distinct wavevectors, on a superlattice that is at least 12 Å across.", "The LO–TO splitting is from Born charges and ε∞ found by perturbation theory with PBEsol+U, on the crystal as relaxed in PBEsol+U, with a U of 3.9 eV on Mn, so the longitudinal modes and the highest frequency are less sure than the rest.", "The optical frequencies at Γ are without the shift of the longitudinal modes.", "The sums over the modes are given whether or not the crystal survives to each temperature, and leave out anharmonicity, thermal expansion and the spins' part.", "An instability between the calculated wavevectors could be missed, as could a weak one to a uniform strain.", "The Debye temperature is that of a Debye spectrum with the same mean frequency, and can lie far from the usual one, which rests on the sound waves.", "The dispersion's lines are in the reciprocal axes of the conventional cell, and run from Γ up to the wave that doubles the primitive cell. A point with * is interpolated, which is least sure for the lowest branches, and can make a real mode imaginary. At ζ = 0 the longitudinal modes have their shift for that direction.", "Wavevectors q are in the reciprocal axes of the conventional cell.", "The remaining notes are on the crystal's structure and ground state.", "In our tests on oxides, the gap in r²SCAN with a U missed measured ones by 0.5 eV on average, and was about as often too wide as too narrow.", "r²SCAN+U can choose the wrong magnetic order, or give one to a crystal that really has none."], "values": {"has_imaginary_modes": false, "highest_frequency_cm-1": 897, "optical_frequencies_at_gamma_cm-1": [79, 103, 103, 119, 146, 146, 154, 154, 159, 207, 220, 220, 226, 242, 261, 261, 284, 284, 312, 355, 355, 368, 386, 407, 440, 741, 741, 764, 764, 768, 771, 838, 847], "highest_longitudinal_frequency_at_gamma_cm-1": 890, "frequencies_at_zone_boundary_cm-1": {"q = (0, 0, 1)": [33, 33, 93, 93, 122, 122, 144, 144, 150, 150, 152, 152, 219, 219, 234, 234, 248, 248, 269, 269, 292, 292, 347, 347, 398, 398, 405, 405, 732, 732, 780, 780, 836, 836, 838, 838], "q = (1/2, 0, 1/2)": [58, 94, 102, 111, 111, 124, 126, 140, 163, 166, 172, 183, 214, 229, 232, 240, 252, 261, 261, 289, 300, 315, 329, 338, 378, 384, 409, 449, 741, 749, 749, 766, 783, 833, 840, 888], "q = (1/2, 1/2, 0)": [78, 78, 102, 102, 127, 127, 132, 132, 142, 142, 164, 164, 215, 215, 235, 235, 236, 236, 278, 278, 318, 318, 331, 331, 402, 402, 407, 407, 749, 749, 773, 773, 826, 826, 843, 843]}, "dispersion_cm-1": {"(ζ, 0, 0)": {"ζ = 0": [0, 0, 0, 79, 103, 103, 119, 146, 146, 154, 159, 203, 207, 220, 220, 226, 242, 261, 270, 284, 300, 312, 355, 355, 368, 386, 407, 440, 741, 764, 764, 768, 771, 838, 847, 852], "ζ = 1/2*": [18, 69, 94, 109, 116, 119, 122, 131, 151, 152, 154, 175, 213, 217, 225, 233, 244, 247, 265, 290, 292, 322, 328, 354, 387, 395, 410, 421, 737, 752, 773, 773, 806, 838, 840, 852], "ζ = 1": [33, 33, 93, 93, 122, 122, 144, 144, 150, 150, 152, 152, 219, 219, 234, 234, 248, 248, 269, 269, 292, 292, 347, 347, 398, 398, 405, 405, 732, 732, 780, 780, 836, 836, 838, 838]}, "(ζ, ζ, 0)": {"ζ = 0": [0, 0, 0, 79, 103, 103, 119, 146, 146, 154, 159, 203, 207, 220, 220, 226, 242, 261, 270, 284, 300, 312, 355, 355, 368, 386, 407, 440, 741, 764, 764, 768, 771, 838, 847, 852], "ζ = 1/4*": [52, 55, 76, 95, 101, 109, 124, 144, 147, 152, 156, 191, 210, 217, 223, 225, 247, 254, 265, 297, 301, 309, 341, 349, 381, 392, 407, 430, 744, 755, 771, 775, 787, 840, 841, 852], "ζ = 1/2": [78, 78, 102, 102, 127, 127, 132, 132, 142, 142, 164, 164, 215, 215, 235, 235, 236, 236, 278, 278, 318, 318, 331, 331, 402, 402, 407, 407, 749, 749, 773, 773, 826, 826, 843, 843]}, "(0, 0, ζ)": {"ζ = 0": [0, 0, 0, 79, 103, 103, 119, 146, 146, 154, 154, 159, 220, 220, 226, 242, 261, 261, 284, 284, 312, 319, 355, 355, 368, 407, 411, 440, 741, 741, 764, 764, 771, 838, 847, 890], "ζ = 1/2*": [54, 54, 90, 90, 102, 124, 124, 157, 165, 165, 166, 170, 217, 234, 234, 243, 250, 264, 264, 295, 298, 298, 335, 335, 368, 386, 415, 456, 740, 740, 758, 766, 766, 838, 839, 896], "ζ = 1": [33, 33, 93, 93, 122, 122, 144, 144, 150, 150, 152, 152, 219, 219, 234, 234, 248, 248, 269, 269, 292, 292, 347, 347, 398, 398, 405, 405, 732, 732, 780, 780, 836, 836, 838, 838]}}, "density_of_states": {"bin_width_cm-1": 50, "percent_of_modes": [1, 6, 16, 9, 13, 11, 9, 6, 5, 0, 0, 0, 0, 0, 5, 8, 7, 3]}, "mean_frequency_cm-1": 353, "mean_frequency_by_element_cm-1": {"La": 135, "Mn": 372, "O": 403}, "debye_temperature_of_the_mean_frequency_K": 677, "widest_gap_cm-1": 275, "branch_groups": [{"branches": 24, "range_cm-1": [0, 355], "kinetic_energy_percent": {"O": 59, "La": 25, "Mn": 16}}, {"branches": 4, "range_cm-1": [366, 457], "kinetic_energy_percent": {"O": 84, "Mn": 14}}, {"branches": 8, "range_cm-1": [732, 897], "kinetic_energy_percent": {"O": 79, "Mn": 20}}], "zero_point_energy_meV_per_atom": 65.7, "vibrational_free_energy_meV_per_atom": {"50 K": 65, "100 K": 63, "200 K": 52, "298 K": 34, "600 K": -60, "1000 K": -240}, "vibrational_entropy_J_per_K_mol_atoms": {"50 K": 1.7, "100 K": 6.1, "200 K": 14.9, "298 K": 21.9, "600 K": 36.8, "1000 K": 48.9}, "isochoric_heat_capacity_J_per_K_mol_atoms": {"50 K": 3.7, "100 K": 9.4, "200 K": 15.9, "298 K": 19.1, "600 K": 23.0, "1000 K": 24.2}, "isochoric_specific_heat_at_298_K_J_per_g_K": 0.446, "mean_on_site_force_constant_N_per_m": {"La": 188, "Mn": 676, "O": 214}, "rms_displacement_along_one_axis_at_298_K_Å": {"La": 0.085, "Mn": 0.082, "O": 0.111}, "rms_displacement_along_one_axis_at_0_K_Å": {"La": 0.034, "Mn": 0.039, "O": 0.064}, "rms_displacement_by_axis_at_298_K_Å": {"La": {"c": 0.063, "perpendicular to c": 0.094}, "Mn": {"c": 0.059, "perpendicular to c": 0.092}, "O": {"c": 0.088, "perpendicular to c": 0.121}}}, "structure": {"origin_choice": 2, "cell": {"a": 7.43, "c": 6.487}, "sites": [["La", "4a", 0, 0.75, 0.125], ["Mn", "4b", 0, 0.25, 0.375], ["O", "16h", 0, 0.0747, 0.2089]], "relaxed_in": "r²SCAN+U (U = 1.7 eV on Mn)", "starting_structure": "a guess, made by putting other elements into another crystal's structure, and relaxing or resizing it with learned potentials"}, "ground_state": {"method": "r²SCAN+U", "program": "dft", "energy_above_hull_meV_per_atom": 77, "magnetic_order": "antiferromagnetic"}, "notes_on_the_results": {"notes": ["The zone's boundary is listed only where a wave doubles the cell. The softest mode there has 61% of its kinetic energy on La, 20% on O and 19% on Mn, and moves the atoms mostly perpendicular to c. La moves furthest.", "The forces are those of its calculated antiferromagnetic order at 0 K.", "The remaining notes are on the crystal's structure and ground state.", "Another structure of this formula, one built by analogy with a form of LaCrO₄, in space group P2_1/c, lies 16 meV per atom below the crystal."]}, "run_times": {"this_property": ["r²SCAN+U single point (12 atoms, 6×6×6 k-mesh, spin-polarised): 68 s on 4 vCPUs (Intel Xeon).", "r²SCAN+U single point, 28 runs (spin-polarised): from 17 s (12 atoms, 6×6×6 k-mesh) to 99 s (24 atoms, 108 k-points) on 16 vCPUs, summing to 25 min.", "PBEsol+U single point, 5 runs (12 atoms, spin-polarised): from 9 s (3×3×3 k-mesh, light settings) to 31 s (6×6×6 k-mesh) on 4 vCPUs (Intel Xeon), summing to 76 s.", "PBEsol+U search for the lowest filling of the orbitals, 2 runs (12 atoms, 3×3×3 k-mesh, spin-polarised, light settings): 10 to 30 s each on 4 vCPUs (Intel Xeon).", "PBEsol+U relaxation (12 atoms, 45 k-points, spin-polarised, 6 steps): 27 s on 4 vCPUs (Intel Xeon).", "PBEsol+U single point with band energies, 3 runs (12 atoms, 6×6×6 k-mesh, spin-polarised): from 29 s (bands at 17 k-points) to 49 s (bands at 62 k-points) on 4 vCPUs (Intel Xeon), summing to 1.9 min.", "PBEsol+U DFPT permittivity and Born charges with their ground state (12 atoms, 5×5×5 k-mesh, further k-points of its own for the field's response, spin-polarised): 15 s on 16 vCPUs (AMD EPYC).", "phonopy, phonon spectrum and thermal properties from given force constants (12 atoms): 5 s on 4 vCPUs (AMD EPYC).", "phonopy, phonon density of states from given force constants (12 atoms): 3 s on 4 vCPUs (AMD EPYC).", "phonopy, phonon dispersion from given force constants (12 atoms): 2 s on 4 vCPUs (AMD EPYC).", "Together these used 7.2 vCPU-hours."]}}